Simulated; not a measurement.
{"material": "amorphous SnO₂", "defect": "electrons trapped by the film itself, singly and as a closed-shell pair", "method": "These results are calculated by density functional theory, in the hybrid HSE06 unless a key names another functional. The film is modelled by 6 periodic cells, with no surface, which were chosen from 8 for a low energy and a wide gap. First the learned potential PET-MAD-S 1.6 quenched them from the melt at about 60 K/ps, with springs to keep hot anions from pairing. r²SCAN then aged each by keeping whichever of over 100 local disturbances lowered it, and r²SCAN+rVV10 relaxed it to zero stress. Plain r²SCAN then relaxed its atoms once more. Each site is one cell, with the deepest trap that was found in it at each charge. A pair can lie elsewhere than a single carrier, or switch several bonds, so U needn't be one trap's. Our plane-wave PAW DFT code relaxed each charge at fixed volume and spin, first in r²SCAN (500 eV) from distorted starts and from the neighbouring charges' structures, and then in HSE06 (450 eV) from the best of those, at the k-point (¼, ¼, ¼), with Γ too for the band edges. Spin–orbit coupling and zero-point motion are left out. Charged cells have Kumagai and Oba's correction, and vertical levels that of Gake et al., both in our own code, with the film's dielectric constants from perturbation theory in r²SCAN, at Γ in one to three of its cells.", "known_error": "In our tests, mostly on vacancies, H and main-group guests in oxides and nitrides, a site's thermodynamic level in HSE06 moved by 0.05 eV in VASP at the same structures (root mean square), by 0.2 in a cell four times as large, and by 0.2 with 60% more starts, which moved a mean of six sites by 0.1. Most hardly moved, and a few by 1 eV or more. Those starts moved HSE06's vertical levels by 0.4 eV, and formation energies in both HSE06 and r²SCAN by 0.2, apart from two sites in Si₃N₄. Where we compared them, HSE06's gaps of such cells lay from about 1.5 eV under measured ones (SiO₂ and AlN) to about 1 over (Nb₂O₅), so whether a level near an edge is in a real film's gap isn't settled.", "check_against_measurements": "In HSE06, eleven vertical levels in amorphous oxides were 0.9 eV from measured absorption, photoemission and detrapping energies (root mean square), which misses our bar of 0.6, though an absorption also has the attraction that these leave out. The error in a change was 1.2 eV, against 2.1 for predicting none. HSE06's thermodynamic levels in two silicate glasses failed against redox potentials in melts: under 80% of pairs were in order, and changes were worse than predicting none. A melt compensates each charge and these cells don't, and the errors follow the defect's charge, by about 1 eV for each unit.", "definitions": "A level is the Fermi level at which two relaxed charges are equal in energy, whatever barrier lies between them. A vertical level keeps the atoms of its first charge, and has no attraction between electron and hole. Each method's edges are its own highest filled and lowest empty levels of the same cell with nothing added. They can be tail states, and they and the film's own traps can lie on the miscoordinated atoms that a fast quench leaves. U is the level at which a charge gains an electron less that at which it loses one. A carrier counts as spread if under about half of it lies in a sphere of 15 atoms' volume. So small a cell can't hold a shallow, hydrogen-like state. A state with no unpaired electron is spin-restricted. Each method has its own state of each charge, which is the lowest that it found, except that one with a spread carrier has to be 0.7 eV lower to count. Charges that weren't tried can be lower, as the film itself can trap further carriers. A bond is any contact within 0.45 Å of the covalent radii's sum that no third atom bridges at over 80°. An atom's spin or share is that in its Voronoi cell.", "charges_tried": ["0", "−1", "−2"], "site": "4 of 6", "the_host_cells_atoms_by_number_of_bonds_in_r2scan": {"O": {"2": 5, "3": 63, "4": 2}, "Sn": {"5": 5, "6": 28, "7": 2}}, "structure_before_relaxing_made_from_the_r2scan_host": {"lattice_angstrom": [[11.402, 0.117, -0.238], [0.113, 10.797, -0.205], [-0.235, -0.208, 10.659]], "positions_angstrom": {"O1": [2.22, 2.74, 1.47], "O2": [10.14, 9.42, 7.21], "O3": [3.36, 10.48, 5.67], "O4": [4.82, 5.14, 2.69], "O5": [4.59, 1.64, 4.82], "O6": [10.45, 1.57, 7.45], "O7": [7.07, 0.49, 0.12], "O8": [5.17, 8.5, 3.96], "O9": [1.44, 6.41, 10.57], "O10": [8.91, 8.32, 10.08], "O11": [3.49, 7.62, 2.02], "O12": [1.9, 9.0, 4.28], "O13": [7.4, 3.14, 1.18], "O14": [3.77, 1.87, 7.65], "O15": [5.37, 4.97, 5.31], "O16": [0.15, 0.41, 1.94], "O17": [3.04, 10.52, -0.05], "O18": [6.83, 8.38, 1.45], "O19": [1.16, 1.47, 4.65], "O20": [9.75, 6.86, 6.24], "O21": [1.24, 2.93, 6.63], "O22": [5.2, -0.11, 2.29], "O23": [4.04, 1.62, 10.19], "O24": [9.22, 9.83, 1.95], "O25": [0.78, 7.86, 6.42], "O26": [7.32, 1.51, 8.49], "O27": [4.08, 4.76, 0.13], "O28": [5.25, 10.15, 8.38], "O29": [9.71, 6.1, 0.91], "O30": [0.21, 1.46, 10.11], "O31": [10.88, 10.2, 4.36], "O32": [9.63, 2.24, 1.26], "O33": [7.23, 6.4, 6.62], "O34": [8.12, 0.89, 6.21], "O35": [3.98, 7.84, 10.3], "O36": [1.44, 0.55, 8.09], "O37": [11.1, 7.4, 3.46], "O38": [4.69, 7.66, 6.62], "O39": [7.44, 8.8, 7.42], "O40": [0.36, 9.16, 9.96], "O41": [5.99, 3.77, 9.64], "O42": [0.21, 4.2, 0.44], "O43": [2.89, 9.01, 8.07], "O44": [4.55, 4.91, 7.85], "O45": [6.12, 10.11, 5.53], "O46": [9.46, 0.08, 9.95], "O47": [8.53, 8.98, 4.76], "O48": [6.99, 6.7, 4.02], "O49": [4.88, 2.65, 2.16], "O50": [3.11, 3.71, 5.02], "O51": [2.17, 5.82, 7.39], "O52": [9.02, 3.25, 9.31], "O53": [7.16, 3.84, 6.95], "O54": [2.89, 0.24, 3.04], "O55": [7.54, 0.88, 3.23], "O56": [1.36, 5.55, 2.45], "O57": [0.16, 5.04, 5.16], "O58": [2.07, 3.61, 9.36], "O59": [10.77, 6.77, 8.64], "O60": [11.27, 3.57, 2.83], "O61": [9.79, 1.86, 4.08], "O62": [2.92, 6.83, 4.86], "O63": [10.98, 4.37, 7.98], "O64": [6.67, 5.95, 1.2], "O65": [8.96, 4.8, 3.41], "O66": [6.96, 3.39, 4.07], "O67": [8.33, 5.88, 9.1], "O68": [6.23, 6.97, 9.26], "O69": [9.41, 3.76, 5.83], "O70": [1.0, 8.77, 1.81], "Sn71": [8.86, 0.12, 4.51], "Sn72": [2.14, 4.84, 0.61], "Sn73": [2.79, 1.8, 5.85], "Sn74": [1.85, 7.33, 3.16], "Sn75": [6.54, 5.22, 8.24], "Sn76": [3.58, 5.39, 6.1], "Sn77": [9.15, 7.83, 8.05], "Sn78": [2.14, 8.26, 10.86], "Sn79": [5.74, 4.19, 1.05], "Sn80": [10.49, 8.4, 5.16], "Sn81": [8.48, 2.84, 2.86], "Sn82": [4.77, 8.16, 8.59], "Sn83": [5.46, 7.08, 2.52], "Sn84": [7.95, 7.13, 0.25], "Sn85": [10.74, 5.54, 2.77], "Sn86": [0.23, 2.34, 1.35], "Sn87": [2.69, 8.52, 6.11], "Sn88": [0.23, 5.89, 7.07], "Sn89": [6.62, 8.07, 5.49], "Sn90": [11.21, 3.16, 4.88], "Sn91": [10.58, 9.77, 0.51], "Sn92": [3.67, 1.19, 1.41], "Sn93": [4.03, 3.37, 9.06], "Sn94": [10.11, 5.09, 9.69], "Sn95": [1.11, 10.56, 3.38], "Sn96": [3.26, 0.17, 8.91], "Sn97": [7.62, 4.99, 5.15], "Sn98": [8.7, 2.59, 7.31], "Sn99": [7.24, 10.33, 1.57], "Sn100": [11.01, -0.07, 8.61], "Sn101": [0.64, 2.56, 8.49], "Sn102": [4.91, 3.5, 4.0], "Sn103": [6.89, 10.73, 7.26], "Sn104": [8.13, 1.72, 10.36], "Sn105": [4.68, 10.48, 4.02]}}, "gap_in_hse06_ev": 2.2, "gap_in_r2scan_ev": 1.12, "levels": [{"charges": "0/−1", "above_valence_edge_in_hse06_ev": null, "below_conduction_edge_in_hse06_ev": null, "notes_on_hse06": ["Here there is no value, as a carrier is spread over the cell at charge −1."]}, {"charges": "−1/−2", "above_valence_edge_in_hse06_ev": null, "below_conduction_edge_in_hse06_ev": null, "notes_on_hse06": ["Here there is no value, as a carrier is spread over the cell at charge −1 and −2."]}, {"charges": "0/−2", "above_valence_edge_in_hse06_ev": null, "below_conduction_edge_in_hse06_ev": null, "notes_on_hse06": ["Here there is no value, as a carrier is spread over the cell at charge −2."]}], "states_in_hse06": [{"charge": "0", "unpaired_electrons": 0, "lowest_of_the_charges_tried_at_fermi_levels": "throughout the gap", "unpaired_electrons_tried_in_either_method": [0], "starts": {"HSE06": 1, "r²SCAN": 1}, "largest_force_ev_per_angstrom": 0.012}, {"charge": "−1", "unpaired_electrons": 1, "carriers": "some spread over the cell", "atoms_with_most_spin": [{"atom": "Sn97", "spin": 0.02, "bonds": "O at 2.03, O at 2.06, O at 2.14, O at 2.18, O at 2.21, O at 2.25, O at 2.29 Å"}], "unpaired_electrons_tried_in_either_method": [1], "starts": {"HSE06": 6, "r²SCAN": 11}, "largest_force_ev_per_angstrom": 0.007}, {"charge": "−2", "unpaired_electrons": 0, "carriers": "some spread over the cell", "unpaired_electrons_tried_in_either_method": [0], "starts": {"HSE06": 1, "r²SCAN": 26}, "largest_force_ev_per_angstrom": 0.04}]}